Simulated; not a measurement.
{"formula": "TiTaNbRh", "space_group": "P4mm", "property": "orbital make-up of the electronic states", "method": {"name": "r²SCAN, with Löwdin's projections of the states", "program": "our DFT code", "known_error": "In our tests on 61 crystals, our DFT code and VASP agreed within 0.05 eV on a centre and 1 point on a share nine times in ten, but another choice of orbitals often changes a share by 10 to 60% of itself, and typically moves a centre by 0.1 eV, or by 0.3 for an early metal's d and 0.7 for a metal's p."}, "notes": ["Our DFT code projects the states on free atoms' orbitals, made orthogonal by Löwdin's method, and our own script averages over energy, so counts and shares are approximate.", "A shell's centre is the mean energy of the middle 80% of its filled states, over all its element's atoms, and its marks are the means around their 10% and 90% points. Its count includes its share of the bonds, so a formally empty shell has one too.", "Energies are from the Fermi level, and states are counted down to −12 eV, or −17 for Ti 3d, Ta 5d and Nb 4d. A shell may have gaps between its marks, so its centre is a mean and needn't be a level. Weight in a distant band can pull a mark far out, and the centre too.", "Densities of states are of both spins, and are converged to about 5%, except beside narrow peaks and in dips. Those at the Fermi level are averaged over about 0.1 eV, so beside a steep edge they take in its tail.", "The rest of the states lies in shells that aren't named, such as most elements' outer s, or in no orbital, as between the atoms. Most metals' empty p shells aren't projected on, so their neighbours' counts and shares take in part of that weight.", "These states are calculated without spin–orbit coupling, which would split Ta 5d."], "structure": {"cell": {"a": 3.192, "c": 6.457}, "sites": [["Ti", "1a", 0, 0, 0], ["Ta", "1a", 0, 0, 0.4891], ["Nb", "1b", 0.5, 0.5, 0.75], ["Rh", "1b", 0.5, 0.5, 0.2454]], "relaxed_in": "r²SCAN", "starting_structure": "a calculated one from the Alexandria database"}, "values": {"filled_shells": {"Ti 3d": {"electrons_per_atom": 2.8, "centre_eV": -1.64, "lower_mark_eV": -3.9, "upper_mark_eV": -0.3}, "Ta 5d": {"electrons_per_atom": 3.9, "centre_eV": -2.55, "lower_mark_eV": -4.6, "upper_mark_eV": -0.6}, "Nb 4d": {"electrons_per_atom": 4.4, "centre_eV": -1.83, "lower_mark_eV": -3.8, "upper_mark_eV": -0.5}, "Rh 4d": {"electrons_per_atom": 8.3, "centre_eV": -3.36, "lower_mark_eV": -4.7, "upper_mark_eV": -1.5}}, "states_at_the_fermi_level_per_eV_per_atom": 0.6, "mean_states_per_eV_per_atom_in_ranges_from_the_fermi_level": {"−1.5 to 0 eV": 1.01, "−0.3 to 0 eV": 0.77, "0 to 0.3 eV": 0.6, "0 to 1.5 eV": 0.94}, "shares_at_the_fermi_level_percent": {"Nb 4d": 26, "Ti 3d": 25, "Ta 5d": 19, "Rh 4d": 18, "the rest": 13}, "states_at_the_fermi_level_per_eV_per_atom_of_its_element": {"Ti 3d": 0.59, "Ta 5d": 0.46, "Nb 4d": 0.62, "Rh 4d": 0.43}}, "ground_state": {"method": "r²SCAN", "program": "our DFT code", "energy_above_hull_meV_per_atom": 67, "magnetic_order": "none"}, "notes_on_the_results": {"notes": ["Within 1.5 eV of the Fermi level the density of states, per eV and atom and averaged over about 0.1 eV, is highest (1.34) at +1.00 eV. Within 1.5 eV of the Fermi level it is lowest (0.55) at +0.05 eV."]}, "run_times": {"this_property": ["Our DFT code, r²SCAN single point with density of states (4 atoms, 726 k-points, 4,410-point k-mesh for the density of states): 34 s on 4 vCPUs (AMD EPYC)."]}}